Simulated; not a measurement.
{"formula": "LaTmO3", "space_group": "Pnma", "property": "surface energy and band edges", "of": {"face": "(0 1 0)", "terminations": ["O, with Tm at 0.54 Å beneath it as cut", "LaO, with O at 1.56 Å beneath it as cut"]}, "method": {"name": "r²SCAN on a slab", "program": "our DFT code"}, "notes": ["The cut breaks 17.1 La–O (2.39 to 3.04 Å) and 5.7 Tm–O (2.24 Å) bonds per nm², for the two new faces together.", "The slab's two sides differ, so its energy and stress are their means, and any pair of numbers is in the order of the terminations.", "The slab is bare and stoichiometric. A learned potential (PET-OMat) chose its cut.", "The remaining notes are on the crystal's structure and ground state.", "Tm is calculated as trivalent, with its 4f electrons held in the core, so their moment and levels are left out. Its PAW file is pslibrary's, regenerated with an added f projector that was set by agreement with VASP.", "Tm's empty 4f level may really lie below the conduction band, and narrow the gap.", "The gap in r²SCAN is usually too narrow, unless a real 4f level lies inside it."], "caution": "Some of these results are doubtful; see the notes after them.", "values": {"mean_surface_energy_J_per_m2": null, "ionisation_energy_eV": null, "electron_affinity_eV": null}, "structure": {"cell": {"a": 6.017, "b": 8.394, "c": 5.828}, "sites": [["La", "4c", 0.0487, 0.25, 0.4854], ["Tm", "4a", 0, 0, 0], ["O", "4c", 0.4485, 0.25, 0.6212], ["O", "8d", 0.196, 0.5645, 0.6944]], "relaxed_in": "r²SCAN", "starting_structure": "a calculated one from the Materials Project", "slab": {"atoms": 60, "thickness_A": 25.2, "surface_cell": {"a": 5.83, "b": 6.02, "gamma": 90.0}}}, "ground_state": {"method": "r²SCAN", "program": "our DFT code", "energy_above_hull_meV_per_atom": 0, "magnetic_order_without_4f_moments": "none"}, "notes_on_the_results": {"notes": ["As cut, the slab has an electric field inside, from a polar cut or from charge that passes between its sides, and it wasn't relaxed. Another termination of this face needn't have one. Such a field tilts a slab's levels, and makes its energy depend on its thickness. So its figures are unreliable, and none is given as a value.", "The remaining notes are on the crystal's structure and ground state.", "Learned potentials relaxed some other structures of this formula and put them higher, and DFT didn't calculate them, so one may still be lower."], "on_the_method": {"known_error": "None applies, since it gives no value."}}, "run_times": {"this_property": ["The learned potential PET-OMat, first guess at the structure, which DFT may not use (20 atoms): 7 s on 4 vCPUs (AMD EPYC).", "The learned potential PET-OMat, screening and relaxations of candidate slabs, 4 runs (at most 128 atoms): from 76 s (1 face) to 5.9 min (14 faces) on 16 vCPUs, summing to 11 min.", "Our DFT code, r²SCAN relaxation in a fixed cell, 5 runs (cell with vacuum): from 24 s (40 atoms, 6 k-points, 6 steps) to 2.8 min (120 atoms, 4 k-points, 7 steps) on 16 vCPUs (Intel Xeon), summing to 6.2 min.", "Our DFT code, r²SCAN relaxation in a fixed cell (80 atoms, 4 k-points, cell with vacuum, 8 steps): 5.0 min on 4 vCPUs (Intel Xeon Platinum 8488C).", "Our DFT code, r²SCAN single point, 7 runs: from 12 s (20 atoms, 48 k-points) to 2.4 min (80 atoms, 4 k-points, cell with vacuum) on 4 vCPUs, summing to 5.4 min.", "Our DFT code, r²SCAN single point, 8 runs: from 35 s (80 atoms, 4 k-points, cell with vacuum) to 3.7 min (60 atoms, 90 k-points, cell with vacuum) on 16 vCPUs (Intel Xeon), summing to 9.7 min.", "Our DFT code, r²SCAN single point with band energies, 3 runs (cell with vacuum): from 95 s (60 atoms, 12 k-points, bands at 22 k-points) to 3.4 min (120 atoms, 4 k-points, bands at 10 k-points) on 16 vCPUs (Intel Xeon), summing to 7.1 min.", "Our DFT code, r²SCAN single point with band energies, 2 runs (20 atoms, 24 k-points, bands at 1 k-point): 13 s each on 4 vCPUs (Intel Xeon).", "Our DFT code, HSE06 single point with band energies (20 atoms, 24 k-points, bands at 2 k-points): 94 s on 16 vCPUs (Intel Xeon).", "Our DFT code, HSE06 single point, 2 runs (40 atoms, 6 k-points, cell with vacuum): 9.8 to 15 min each on 16 vCPUs (Intel Xeon).", "Our DFT code, HSE06 single point (80 atoms, 4 k-points, cell with vacuum): 93 min on 32 vCPUs (Intel Xeon).", "Together these used 66 vCPU-hours.", "These runs were for 4 cuts of its faces together."]}}